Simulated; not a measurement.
{"formula": "ScIrPtIn", "space_group": "I-4m2", "property": "relaxed structure and formation energy", "method": {"name": "r²SCAN", "program": "our DFT code", "known_error": "On alloys and other crystals with few anions or none in our tests, it missed measured formation enthalpies by 0.05 eV per atom and volumes by 1.5% on average. Its competing phases and elements may have used any of our builds. Put on one zero, their energies agreed within 0.13 meV per atom in nine of ten, but about one magnetic run in fifty ended in another state."}, "notes": ["A learned potential took the relaxation's first steps, and DFT finished it. No distortion of lower symmetry was looked for, except any that an order of spins or orbitals brings, so the crystal may be unstable against one.", "The values with spin–orbit coupling rest on a further run, with no atom moved. All the others leave it out. In our tests on six compounds, our DFT code and VASP differed by 0.01 eV per atom on average in the coupling's effect on the formation energy.", "The hull is built from a list of measured and predicted phases of these elements, in the same method. Most of those were relaxed by a learned potential and then loosely by DFT, which in a few left the potential's cell as it was.", "In our tests the cohesive energies of 22 transition metals missed by 0.4 eV per atom on average, and a compound carries its elements' errors in proportion.", "The states at the Fermi level are averaged over about 0.1 eV.", "The formation energy is relative to hcp Sc (ferromagnetic in r²SCAN, unlike the real metal; the moments lower that metal by about 40 meV per Sc atom), fcc Ir, fcc Pt and tetragonal In.", "Our list of phases has no other structure of this formula, so none was compared."], "values": {"formation_energy_eV_per_atom": -0.881, "energy_above_hull_meV_per_atom": 15, "cohesive_energy_eV_per_atom": 5.69, "band_gap_eV": 0.0, "states_at_fermi_level_per_eV_per_atom": 0.24, "unenhanced_sommerfeld_coefficient_mJ_per_K2_per_mol_of_atoms": 0.56, "density_g_per_cm3": 13.46, "volume_Å3_per_atom": 16.88, "magnetic_order": "none", "formation_energy_with_spin_orbit_eV_per_atom": -0.853, "band_gap_with_spin_orbit_eV": 0.0, "states_at_fermi_level_with_spin_orbit_per_eV_per_atom": 0.25, "dimensions_of_bonding": 3, "is_polar": false, "nearest_neighbours_Å": {"Ir–In": 2.82, "Sc–Ir": 2.82, "Sc–Pt": 2.82}, "neighbours": {"Sc": "4 Ir at 2.82 Å, 4 Pt at 2.82 Å and 4 In at 3.03 Å [cuboctahedron]", "Ir": "4 Sc at 2.82 Å, 4 In at 2.82 Å and 4 Pt at 3.03 Å [cuboctahedron]", "Pt": "4 Sc at 2.82 Å, 4 In at 2.82 Å and 4 Ir at 3.03 Å [cuboctahedron]", "In": "4 Ir at 2.82 Å, 4 Pt at 2.82 Å and 4 Sc at 3.03 Å [cuboctahedron]"}, "lowest_mixture_of_other_formulas": [{"formula": "PtIn2", "space_group": "Fm-3m", "share_of_atoms": 0.375, "formation_energy_eV_per_atom": -0.608, "structure_is_from": "the Materials Project"}, {"formula": "ScIr", "space_group": "Pm-3m", "share_of_atoms": 0.25, "formation_energy_eV_per_atom": -1.122, "structure_is_from": "the Materials Project"}, {"formula": "ScIr2", "space_group": "P6_3/mmc", "share_of_atoms": 0.188, "formation_energy_eV_per_atom": -0.848, "structure_is_from": "OQMD"}, {"formula": "ScPt2", "space_group": "I4_1/amd", "share_of_atoms": 0.188, "formation_energy_eV_per_atom": -1.218, "structure_is_from": "Alexandria"}], "energy_above_that_mixture_meV_per_atom": 15}, "structure": {"cell": {"a": 4.281, "c": 7.365}, "sites": [["Sc", "2a", 0, 0, 0], ["Ir", "2c", 0, 0.5, 0.25], ["Pt", "2d", 0, 0.5, 0.75], ["In", "2b", 0, 0, 0.5]], "relaxed_in": "r²SCAN", "before_relaxation": {"source": "a calculated one from the Alexandria database", "space_group": "I-4m2", "cell": {"a": 4.307, "c": 7.432}, "sites": [["Sc", "2a", 0, 0, 0], ["Ir", "2c", 0, 0.5, 0.25], ["Pt", "2d", 0, 0.5, 0.75], ["In", "2b", 0, 0, 0.5]]}}, "notes_on_the_results": {"notes": ["The ScIr₂ in the mixture lies 37 meV per atom below a measured form, which is in space group Fd-3m (COD 2310175).", "No lower state came from starting with parallel spins."]}, "run_times": {"relaxation_and_ground_state": ["The learned potential PET-MAD, first guess at the structure, which DFT may not use (4 atoms): 13 s on 4 vCPUs (AMD EPYC).", "Our DFT code, r²SCAN single point, 4 runs (4 atoms): from 8 s (128 k-points, spin-polarised) to 12 s (8×8×8 k-mesh, spin-polarised, light settings) on 4 vCPUs (AMD EPYC), summing to 38 s.", "Our DFT code, r²SCAN relaxation (4 atoms, 600 k-points, 5 steps): 15 s on 4 vCPUs (AMD EPYC).", "Our DFT code, r²SCAN relaxation (4 atoms, 3,456 k-points, 4 steps): 13 s on 16 vCPUs (AMD EPYC).", "Our DFT code, r²SCAN single point with band energies (4 atoms, 9×9×9 k-mesh, bands at 307 k-points): 14 s on 4 vCPUs (AMD EPYC).", "Our DFT code, r²SCAN single point with density of states (4 atoms, 2,025 k-points): 20 s on 4 vCPUs (AMD EPYC).", "Our DFT code, r²SCAN+SOC single point with density of states (4 atoms, 2,025 k-points): 16 s on 16 vCPUs (AMD EPYC).", "Together these used 14 vCPU-minutes."]}}